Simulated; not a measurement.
{"formula": "SeCl4", "space_group": "C2/c", "property": "formation and cohesive energy", "units": {"formation energy": "eV per atom", "cohesive energy": "eV per atom"}, "notes": ["The measured volume is a single paper's, mostly at room temperature, and other papers' can differ from it by 1 or 2%.", "These energies are for 0 K, without zero-point motion, and without spin–orbit coupling unless their method names it.", "The starting structure is a measured one from the Crystallography Open Database, with 40 atoms in the primitive cell.", "A method without structure_from relaxed the crystal itself. Its time sums all of its runs on this crystal, with any search of magnetic orders. A method with structure_from starts from that ground state, whose runs its time leaves out, and so does one with relaxed_again_from, which then relaxes the crystal by its own method. Runs on elements and free atoms, which many crystals share, are mostly left out too. Machines differ, so like runs' times can differ severalfold. K-points are counted before symmetry."], "caution": "Some of these results are doubtful; see the notes after them.", "calculated": {"learned potentials": [{"method": "MACE-MPA-0 (a learned potential that was trained on PBE), at its own relaxed structure and not DFT's", "program": "UPET 0.3.1; MACE 0.3.16; ASE 3.30", "values": {"formation energy": -0.349}, "vCPU_hours": 0.35, "longest_run": "The learned potentials MACE-MPA-0, PET-MAD, PET-OMat and PET-OMATPES, relaxation in each (24 atoms): 97 s on 4 vCPUs (AMD EPYC)", "time_is_shared_with": ["PET-MAD", "PET-OMATPES", "PET-OMat"]}, {"method": "PET-MAD (a learned potential that was trained on r²SCAN), at its own relaxed structure and not DFT's", "program": "UPET 0.3.1; MACE 0.3.16; ASE 3.30", "values": {"formation energy": -0.451}, "vCPU_hours": 0.35, "longest_run": "The learned potentials MACE-MPA-0, PET-MAD, PET-OMat and PET-OMATPES, relaxation in each (24 atoms): 97 s on 4 vCPUs (AMD EPYC)", "time_is_shared_with": ["PET-OMATPES", "PET-OMat", "MACE-MPA-0"]}, {"method": "PET-OMat (a learned potential that was trained on PBE), at its own relaxed structure and not DFT's", "program": "UPET 0.3.1; MACE 0.3.16; ASE 3.30", "values": {"formation energy": -0.347}, "vCPU_hours": 0.35, "longest_run": "The learned potentials MACE-MPA-0, PET-MAD, PET-OMat and PET-OMATPES, relaxation in each (24 atoms): 97 s on 4 vCPUs (AMD EPYC)", "time_is_shared_with": ["PET-MAD", "PET-OMATPES", "MACE-MPA-0"]}, {"method": "PET-OMATPES (a learned potential that was trained on r²SCAN), at its own relaxed structure and not DFT's", "program": "UPET 0.3.1; MACE 0.3.16; ASE 3.30", "values": {"formation energy": -0.442}, "vCPU_hours": 0.35, "longest_run": "The learned potentials MACE-MPA-0, PET-MAD, PET-OMat and PET-OMATPES, relaxation in each (24 atoms): 97 s on 4 vCPUs (AMD EPYC)", "time_is_shared_with": ["PET-MAD", "PET-OMat", "MACE-MPA-0"]}], "the local density approximation": [{"method": "LDA", "program": "our DFT code", "notes": ["Its PAW files were made for PBE, and in tests two programs' LDA formation energies typically differed by 0.01 eV per atom, and by 0.02 in oxides."], "values": {"formation energy": -0.577}, "volume_above_measured_percent": -11.5, "vCPU_hours": 0.97, "longest_run": "Our DFT code, LDA relaxation (40 atoms, 15 k-points, 8 steps): 59 s on 16 vCPUs (Intel Xeon)"}], "GGAs": [{"method": "BLYP", "program": "our DFT code", "caution": "Some of these results are doubtful; see the notes after them.", "values": {"formation energy": -0.335}, "volume_above_measured_percent": 331.8, "vCPU_hours": 2.7, "longest_run": "Our DFT code, BLYP relaxation (40 atoms, 15 k-points, 24 steps): 4.4 min on 16 vCPUs (Intel Xeon)"}, {"method": "PBE", "program": "VASP 6.6.1", "caution": "Some of these results are doubtful; see the notes after them.", "values": {"formation energy": -0.394}, "volume_above_measured_percent": 32.7}, {"method": "PBE", "program": "our DFT code", "caution": "Some of these results are doubtful; see the notes after them.", "values": {"formation energy": -0.401}, "volume_above_measured_percent": 33.7, "vCPU_hours": 1.3, "longest_run": "Our DFT code, PBE single point with band energies (40 atoms, 9 k-points, bands at 36 k-points): 2.1 min on 16 vCPUs (Intel Xeon)"}, {"method": "PBEsol", "program": "our DFT code", "values": {"formation energy": -0.443}, "volume_above_measured_percent": 11.0, "vCPU_hours": 0.9, "longest_run": "Our DFT code, PBEsol relaxation (40 atoms, 48 k-points, 2 steps): 43 s on 16 vCPUs (Intel Xeon)"}, {"method": "PBEsol", "program": "VASP 6.6.1", "values": {"formation energy": -0.437}, "volume_above_measured_percent": 10.6}, {"method": "revPBE", "program": "our DFT code", "caution": "Some of these results are doubtful; see the notes after them.", "values": {"formation energy": -0.32}, "volume_above_measured_percent": 86.2, "vCPU_hours": 1.4, "longest_run": "Our DFT code, revPBE relaxation (40 atoms, 15 k-points, 22 steps): 3.1 min on 16 vCPUs (Intel Xeon)"}, {"method": "RPBE", "program": "our DFT code", "caution": "Some of these results are doubtful; see the notes after them.", "values": {"formation energy": -0.324}, "volume_above_measured_percent": 55.3, "vCPU_hours": 0.74, "longest_run": "Our DFT code, RPBE relaxation (40 atoms, 15 k-points, 15 steps): 59 s on 16 vCPUs (AMD EPYC)"}], "GGAs with dispersion forces": [{"method": "BEEF-vdW", "program": "VASP 6.6.1", "values": {"formation energy": -0.468}, "volume_above_measured_percent": 11.9}, {"method": "optB86b-vdW", "program": "VASP 6.6.1", "values": {"formation energy": -0.551}, "volume_above_measured_percent": -2.6}, {"method": "optB88-vdW", "program": "VASP 6.6.1", "values": {"formation energy": -0.554}, "volume_above_measured_percent": -2.2}, {"method": "PBE+D3", "program": "our DFT code", "values": {"formation energy": -0.494}, "volume_above_measured_percent": 0.7, "vCPU_hours": 0.71, "longest_run": "Our DFT code, PBE+D3 single point with band energies (40 atoms, 15 k-points, bands at 41 k-points): 45 s on 16 vCPUs (Intel Xeon)"}, {"method": "rev-vdW-DF2", "program": "VASP 6.6.1", "values": {"formation energy": -0.512}, "volume_above_measured_percent": -2.1}, {"method": "revPBE+D3", "program": "our DFT code", "values": {"formation energy": -0.488}, "volume_above_measured_percent": -0.7, "vCPU_hours": 0.97, "longest_run": "Our DFT code, revPBE+D3 relaxation (40 atoms, 15 k-points, 9 steps): 1.7 min on 16 vCPUs (Intel Xeon)"}, {"method": "rVV10", "program": "VASP 6.6.1", "values": {"formation energy": -0.537}, "volume_above_measured_percent": -2.9}, {"method": "vdW-DF-cx", "program": "VASP 6.6.1", "values": {"formation energy": -0.521}, "volume_above_measured_percent": 1.9}, {"method": "vdW-DF2", "program": "VASP 6.6.1", "values": {"formation energy": -0.51}, "volume_above_measured_percent": 6.1}, {"method": "vdW-DF3-opt2", "program": "VASP 6.6.1", "values": {"formation energy": -0.541}, "volume_above_measured_percent": -4.5}, {"method": "BEEF-vdW, with its ensemble's spread", "program": "VASP 6.6.1", "relaxed_again_from": "r²SCAN+rVV10", "uncertainty_of_the_calculation": {"formation energy": 0.14}, "values": {"formation energy": -0.468}}], "meta-GGAs": [{"method": "LAK", "program": "VASP 6.6.1", "values": {"formation energy": -0.492}, "volume_above_measured_percent": -0.4}, {"method": "MS2", "program": "VASP 6.6.1", "values": {"formation energy": -0.388}, "volume_above_measured_percent": 12.9}, {"method": "revTPSS", "program": "VASP 6.6.1", "notes": ["In our tests this functional took one or more elements, which it isn't run on, to energies that seem too low by over 0.1 eV per atom. A compound could do the same."], "caution": "Some of these results are doubtful; see the notes after them.", "values": {"formation energy": -0.359}, "volume_above_measured_percent": 55.0}, {"method": "r²SCAN", "program": "our DFT code", "values": {"formation energy": -0.445, "cohesive energy": 1.99}, "volume_above_measured_percent": 6.1, "vCPU_hours": 1.6, "longest_run": "Our DFT code, r²SCAN single point (40 atoms, 15 k-points, spin-polarised): 87 s on 16 vCPUs (Intel Xeon)"}, {"method": "r²SCAN", "program": "VASP 6.6.1", "values": {"formation energy": -0.443, "cohesive energy": 1.97}, "volume_above_measured_percent": 5.9}, {"method": "r²SCAN+D3", "program": "our DFT code", "values": {"formation energy": -0.503}, "volume_above_measured_percent": -1.4, "vCPU_hours": 1.2, "longest_run": "Our DFT code, r²SCAN+D3 relaxation (40 atoms, 15 k-points, 10 steps): 77 s on 16 vCPUs (Intel Xeon)"}, {"method": "r²SCAN+D4", "program": "our DFT code", "values": {"formation energy": -0.498}, "volume_above_measured_percent": -0.4, "vCPU_hours": 1.7, "longest_run": "Our DFT code, r²SCAN+D4 single point with band energies (40 atoms, 15 k-points, bands at 30 k-points): 1.9 min on 16 vCPUs (Intel Xeon)"}, {"method": "r²SCAN+rVV10", "program": "our DFT code", "values": {"formation energy": -0.523, "cohesive energy": 2.11}, "volume_above_measured_percent": -3.3, "vCPU_hours": 1.3, "longest_run": "Our DFT code, r²SCAN+rVV10 relaxation (40 atoms, 15 k-points, 8 steps): 1.9 min on 16 vCPUs (Intel Xeon)"}, {"method": "r²SCAN-L", "program": "VASP 6.6.1", "notes": ["In our tests this functional took one or more elements, which it isn't run on, to energies that seem too low by over 0.1 eV per atom. A compound could do the same."], "values": {"formation energy": -0.431}, "volume_above_measured_percent": 3.5}, {"method": "SCAN", "program": "VASP 6.6.1", "values": {"formation energy": -0.488}, "volume_above_measured_percent": 2.2}], "hybrid functionals": [{"method": "B3LYP", "program": "our DFT code", "caution": "Some of these results are doubtful; see the notes after them.", "values": {"formation energy": -0.293}, "volume_above_measured_percent": 241.5, "vCPU_hours": 14, "longest_run": "Our DFT code, B3LYP relaxation (40 atoms, 3 k-points, 17 steps): 16 min on 32 vCPUs (Intel Xeon)"}, {"method": "HSE06", "program": "our DFT code", "caution": "Some of these results are doubtful; see the notes after them.", "values": {"formation energy": -0.336}, "volume_above_measured_percent": 32.5, "vCPU_hours": 5.5, "longest_run": "Our DFT code, HSE06 single point with band energies (40 atoms, 3 k-points, bands at 7 k-points): 3.5 min on 32 vCPUs (Intel Xeon)"}, {"method": "HSE06+D3", "program": "our DFT code", "values": {"formation energy": -0.44}, "volume_above_measured_percent": -1.9, "vCPU_hours": 3.1, "longest_run": "Our DFT code, r²SCAN+rVV10 relaxation (40 atoms, 15 k-points, 8 steps): 1.9 min on 16 vCPUs (Intel Xeon)"}, {"method": "HSEsol", "program": "our DFT code", "values": {"formation energy": -0.376}, "volume_above_measured_percent": 13.3, "vCPU_hours": 21, "longest_run": "Our DFT code, HSEsol relaxation (40 atoms, 3 k-points, 16 steps): 31 min on 32 vCPUs (AMD EPYC)"}, {"method": "PBE0", "program": "our DFT code", "caution": "Some of these results are doubtful; see the notes after them.", "values": {"formation energy": -0.332}, "volume_above_measured_percent": 32.8, "vCPU_hours": 6.2, "longest_run": "Our DFT code, PBE0 relaxation (40 atoms, 3 k-points, 14 steps): 4.6 min on 32 vCPUs (Intel Xeon)"}, {"method": "r²SCAN0", "program": "our DFT code", "values": {"formation energy": -0.372}, "volume_above_measured_percent": 6.9, "vCPU_hours": 4.3, "longest_run": "Our DFT code, r²SCAN0 relaxation (40 atoms, 3 k-points, 7 steps): 2.7 min on 32 vCPUs (Intel Xeon)"}, {"method": "r²SCANh", "program": "our DFT code", "values": {"formation energy": -0.414}, "volume_above_measured_percent": 6.5, "vCPU_hours": 2.8, "longest_run": "Our DFT code, r²SCANh relaxation (40 atoms, 3 k-points, 8 steps): 92 s on 32 vCPUs (Intel Xeon)"}], "quantum Monte Carlo and coupled clusters": [{"method": "diffusion Monte Carlo", "program": "QMCPACK 4.4.0; Quantum ESPRESSO 7.5", "structure_from": "r²SCAN+rVV10", "uncertainty_of_the_calculation": {"cohesive energy": 0.07}, "notes": ["Spin–orbit coupling, which is left out, lowers the free atoms by about 0.05 eV per atom, by measured or calculated levels, so the cohesive energy of SeCl₄ is too high by up to about that much, here and in a functional alike."], "values": {"cohesive energy": 1.86}}]}, "without_a_value": [{"methods": ["HSE06 in VASP"], "why": "It gave no result. The structure did not settle into a minimum in HSE06."}, {"methods": ["AM05 in VASP"], "why": "It gave no result. The electrons did not reach self-consistency."}, {"methods": ["r²SCAN in ABINIT"], "why": "It gave no result. Our own script stopped ABINIT's run of band energies, because its log had been silent for 30 minutes. But ABINIT logs only the first k-point of such a run, so it was probably still working. That is listed as an error, though the stop was ours."}, {"methods": ["OFR2 in VASP"], "why": "Our set-up doesn't run it."}, {"methods": ["AFQMC on cohesion"], "why": "Our set-up doesn't run it: Its cell has over 96 electrons to be walked, which is too many for the memory that a run is given here, in the larger basis that a cohesive energy needs."}, {"methods": ["the RPA on formation and cohesion"], "why": "Our set-up doesn't run it: For the cell of this crystal, with 40 atoms in 1153 Å³, one of the RPA's runs could outlast the 20 hours on 32 vCPUs that a run is given here. The time also goes by a cell's electrons and its symmetry."}], "notes_on_the_results": {"notes_on_several_methods": [{"methods": ["BLYP", "PBE", "revPBE", "RPBE", "revTPSS", "B3LYP", "HSE06", "PBE0"], "note": "Its relaxation moved far from the starting structure, so its bonding may differ from the real crystal's."}, {"methods": ["BLYP", "PBE", "revPBE", "RPBE", "revTPSS", "B3LYP", "HSE06", "PBE0"], "note": "Its layers, chains or molecules are all but unbound in this functional, so its volume probably depends on where the relaxation stopped."}]}}